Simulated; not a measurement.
{"material": "amorphous Ho₀.₇Ta₀.₃O₁.₈ on GaN", "family": "amorphous insulators on GaN and silicon carbide", "design": {"channel": "GaN", "host": "Ho", "guest": "Ta", "share": 0.3, "nitrogen": 0}, "what": "one cell of amorphous Ho₀.₇Ta₀.₃O₁.₈", "formula": "Ho24Ta10O61", "method": "Quenched from the melt with the learned potential PET-MAD, which also gave the vibrations, and relaxed with its cell in r²SCAN (our DFT code). The gap with vibrations is from one snapshot, so its difference from the gap at rest is noisy. A gap is at Γ. It passes over one filled level for every 20 anions, and up to as many empty ones that are spread over fewer than ten atoms. The optical permittivity is from r²SCAN in VASP.", "check_against_measurements": {"summary": "Barriers for holes were compared with 18 photoemission values from three groups, mostly of simple oxides on GaN. A change of insulator within one group's values was 0.63 eV off, against 1.03 eV for predicting no change, but among the metal oxides alone it was hardly better than predicting no change. Barriers for electrons failed the same check (1.6 eV off, no better than no change), and oxynitrides, the interface's own dipole and the other properties are unchecked.", "properties": {"barrier for holes": {"bar": "missed, with an error in a change of 0.63 eV, where 0.5 was allowed and predicting no change gives 1.03", "least_change_taken_as_resolved": "0.65 eV"}}, "failed": {"barrier for electrons": "an error in a change of 1.63 eV, against a bar of 0.50 and 1.60 for predicting no change"}}, "known_limit": "Against 12 measured cases on GaN and SiC, ten of this method's conduction edges were within about 0.8 eV, as often high as low. MgO's was about 3 eV too low, and that of an oxide of Al and Ti 1.5 eV too high. So a change in the barrier for electrons between insulators was no better than predicting none. Where our DFT code holds a lanthanide's 4f shell in the core, it uses pslibrary's PAW files with an added f projector. That projector was set by agreement with VASP, so a repeat in VASP isn't wholly independent.", "caveats": ["The learned potential treated Ho as Y. DFT has Ho with its 4f shell in the core, so the edges leave out any 4f levels.", "By our own rule, a cell is partly crystallised if its cations' strongest Bragg peak is over half a perfect crystal's. Glassy ones have 0.15 to 0.4 of it, and some lie between.", "The hybrid's gaps of these glasses can miss those of real films by about 2 eV either way. Silica's is 9.9 eV against a measured 8.9 (Afanas'ev and Stesmans, 2000), and MgO's barriers on GaN are 2.3 eV for holes and 0.1 for electrons, against a measured 1.2 and 2.8 (Supardan and colleagues, 2019)."], "quench_ps": 13.8, "partly_crystallised": false, "density_g_cm3": 8.328, "optical_permittivity_zz": 3.899, "gap_ev": {"r2scan": 4.194, "hse06": 5.26, "dielectric_dependent_pbe0": 6.082, "dielectric_dependent_pbe0_with_vibrations": 6.208}, "cations": {"Ho": {"anions_around": 6.708, "median_bond_angstrom": 2.294}, "Ta": {"anions_around": 5.7, "median_bond_angstrom": 1.958}}, "largest_force_left_ev_angstrom": 0.031, "structure_from_learned_potential": {"lattice_angstrom": [[11.1, 0.0, 0.0], [0.0, 11.1, 0.0], [0.0, 0.0, 11.1]], "sites_fractional": [["O", 0.3879, 0.0171, 0.589], ["Ho", 0.538, 0.6638, 0.7243], ["O", 0.1467, 0.7397, 0.4083], ["O", 0.5785, 0.4536, 0.8306], ["Ho", 0.5295, 0.2063, 0.4719], ["Ho", 0.0347, 0.6708, 0.057], ["O", 0.7923, 0.1505, 0.3228], ["O", 0.6904, 0.9017, 0.1581], ["O", 0.8497, 0.9096, 0.3333], ["O", 0.1669, 0.8899, 0.6384], ["Ho", 0.5776, 0.9926, 0.0245], ["O", 0.4347, 0.7042, 0.4953], ["Ta", 0.8021, 0.7788, 0.8811], ["O", 0.9324, 0.5464, 0.9356], ["Ta", 0.2751, 0.3673, 0.3806], ["Ho", 0.5529, 0.5644, 0.4052], ["Ho", 0.081, 0.5681, 0.3382], ["O", 0.714, 0.9205, 0.8865], ["Ho", 0.0498, 0.8756, 0.3027], ["O", 0.9272, 0.8675, 0.5632], ["Ta", 0.2361, 0.9366, 0.0564], ["Ho", 0.7601, 0.7282, 0.2342], ["O", 0.6907, 0.3056, 0.5424], ["O", 0.6366, 0.8232, 0.6441], ["O", 0.1312, 0.8203, 0.1292], ["O", 0.0832, 0.0922, 0.6986], ["O", 0.2215, 0.0522, 0.9392], ["O", 0.0735, 0.3768, 0.716], ["O", 0.247, 0.2793, 0.2011], ["O", 0.077, 0.3483, 0.3646], ["Ho", 0.973, 0.5511, 0.7476], ["O", 0.3552, 0.5646, 0.7159], ["O", 0.4902, 0.413, 0.0592], ["O", 0.9586, 0.2813, 0.9593], ["O", 0.7277, 0.1212, 0.0776], ["O", 0.929, 0.2494, 0.5424], ["O", 0.0569, 0.0614, 0.402], ["O", 0.6567, 0.0518, 0.534], ["Ta", 0.0513, 0.3663, 0.5456], ["Ho", 0.6495, 0.2934, 0.1455], ["Ho", 0.7789, 0.7117, 0.5397], ["Ho", 0.7992, 0.372, 0.3902], ["O", 0.6042, 0.6219, 0.1517], ["O", 0.8599, 0.0452, 0.7004], ["O", 0.2068, 0.2765, 0.5512], ["Ta", 0.6642, 0.3781, 0.6947], ["O", 0.2024, 0.5822, 0.9774], ["Ho", 0.2114, 0.08, 0.5269], ["Ta", 0.0086, 0.9328, 0.6983], ["O", 0.5, 0.1743, 0.0735], ["O", 0.9681, 0.8555, 0.8439], ["O", 0.6109, 0.3478, 0.3233], ["O", 0.8375, 0.6908, 0.7316], ["O", 0.1962, 0.4935, 0.5026], ["O", 0.6367, 0.5429, 0.5987], ["Ho", 0.5276, 0.895, 0.4746], ["Ho", 0.0685, 0.1823, 0.2378], ["O", 0.4376, 0.6256, 0.9351], ["O", 0.9594, 0.5118, 0.5238], ["O", 0.3783, 0.7843, 0.7407], ["Ho", 0.2543, 0.699, 0.5667], ["O", 0.6946, 0.2248, 0.7881], ["O", 0.2701, 0.4997, 0.2684], ["O", 0.332, 0.1965, 0.3938], ["O", 0.3161, 0.3373, 0.8835], ["Ho", 0.9168, 0.2264, 0.7686], ["Ta", 0.2831, 0.6657, 0.8502], ["O", 0.7596, 0.5624, 0.3752], ["O", 0.419, 0.4091, 0.4571], ["O", 0.493, 0.0516, 0.8455], ["O", 0.7313, 0.4414, 0.0271], ["O", 0.1996, 0.031, 0.2031], ["Ta", 0.5829, 0.5499, 0.0021], ["O", 0.8506, 0.7512, 0.0375], ["Ho", 0.4916, 0.2587, 0.8877], ["O", 0.1441, 0.6551, 0.7448], ["Ta", 0.802, 0.0283, 0.2027], ["O", 0.9606, 0.6934, 0.2461], ["O", 0.511, 0.0475, 0.341], ["O", 0.4876, 0.2891, 0.6766], ["O", 0.8575, 0.3362, 0.1961], ["Ho", 0.3101, 0.3809, 0.6918], ["Ho", 0.8524, 0.054, 0.4874], ["Ta", 0.9082, 0.4113, 0.0472], ["Ho", 0.322, 0.9669, 0.7758], ["O", 0.0429, 0.4792, 0.1348], ["Ho", 0.2831, 0.4237, 0.0673], ["O", 0.8281, 0.4082, 0.7305], ["O", 0.3987, 0.9372, 0.0997], ["O", 0.9616, 0.0329, 0.1537], ["O", 0.6484, 0.7599, 0.3969], ["Ho", 0.3806, 0.1151, 0.2184], ["O", 0.2472, 0.8213, 0.9194], ["Ho", 0.6548, 0.0256, 0.725], ["O", 0.6629, 0.6741, 0.8956]]}, "structure_after_r2scan": {"lattice_angstrom": [[10.959, -0.058, 0.117], [-0.058, 10.908, -0.029], [0.117, -0.029, 11.25]], "sites_fractional": [["O", 0.3959, 0.0305, 0.5959], ["Ho", 0.5404, 0.6688, 0.7335], ["O", 0.1485, 0.7391, 0.4082], ["O", 0.5725, 0.4558, 0.8294], ["Ho", 0.5211, 0.1967, 0.4793], ["Ho", 0.0363, 0.6686, 0.061], ["O", 0.8402, 0.1528, 0.3199], ["O", 0.6926, 0.9025, 0.1598], ["O", 0.8546, 0.9081, 0.3293], ["O", 0.1729, 0.8911, 0.6341], ["Ho", 0.5838, 0.995, 0.0243], ["O", 0.4325, 0.7083, 0.4969], ["Ta", 0.8093, 0.783, 0.8859], ["O", 0.9308, 0.5523, 0.9358], ["Ta", 0.2749, 0.3667, 0.3809], ["Ho", 0.5544, 0.5688, 0.4227], ["Ho", 0.0818, 0.5675, 0.3381], ["O", 0.7212, 0.9272, 0.8862], ["Ho", 0.0577, 0.8717, 0.3021], ["O", 0.9314, 0.8623, 0.5593], ["Ta", 0.2415, 0.9384, 0.0574], ["Ho", 0.7601, 0.7272, 0.2383], ["O", 0.6745, 0.3195, 0.5376], ["O", 0.6396, 0.8255, 0.6462], ["O", 0.1409, 0.8136, 0.1325], ["O", 0.0866, 0.094, 0.6971], ["O", 0.2332, 0.0605, 0.9456], ["O", 0.07, 0.3763, 0.7128], ["O", 0.2474, 0.2761, 0.2099], ["O", 0.0667, 0.35, 0.3661], ["Ho", 0.9703, 0.5522, 0.7515], ["O", 0.3561, 0.5646, 0.7153], ["O", 0.479, 0.4163, 0.056], ["O", 0.9467, 0.2786, 0.9479], ["O", 0.7295, 0.1265, 0.0879], ["O", 0.9211, 0.2507, 0.5448], ["O", 0.0647, 0.0545, 0.4061], ["O", 0.6624, 0.0545, 0.5307], ["Ta", 0.0444, 0.373, 0.5439], ["Ho", 0.6401, 0.2995, 0.1367], ["Ho", 0.7856, 0.7005, 0.5439], ["Ho", 0.7912, 0.3554, 0.3825], ["O", 0.6067, 0.6247, 0.1471], ["O", 0.8611, 0.0413, 0.6946], ["O", 0.2031, 0.2818, 0.5467], ["Ta", 0.6581, 0.3777, 0.6952], ["O", 0.2044, 0.585, 0.9772], ["Ho", 0.2154, 0.0804, 0.5305], ["Ta", 0.0101, 0.931, 0.694], ["O", 0.4977, 0.1732, 0.07], ["O", 0.9754, 0.86, 0.8427], ["O", 0.6096, 0.3001, 0.3183], ["O", 0.8409, 0.6964, 0.7335], ["O", 0.1942, 0.4977, 0.4992], ["O", 0.6372, 0.5532, 0.6037], ["Ho", 0.5312, 0.891, 0.481], ["Ho", 0.0675, 0.1749, 0.2499], ["O", 0.4392, 0.6368, 0.9291], ["O", 0.9577, 0.5247, 0.5313], ["O", 0.38, 0.7899, 0.74], ["Ho", 0.2507, 0.6983, 0.5675], ["O", 0.691, 0.2228, 0.7793], ["O", 0.2632, 0.5005, 0.2677], ["O", 0.3297, 0.1925, 0.3963], ["O", 0.3046, 0.3364, 0.887], ["Ho", 0.9142, 0.2266, 0.7617], ["Ta", 0.2823, 0.6692, 0.8483], ["O", 0.7533, 0.5504, 0.3722], ["O", 0.423, 0.4099, 0.4456], ["O", 0.4952, 0.0494, 0.8475], ["O", 0.7254, 0.4438, 0.0145], ["O", 0.2035, 0.0272, 0.2079], ["Ta", 0.5794, 0.554, 0.0001], ["O", 0.8568, 0.7582, 0.0404], ["Ho", 0.4807, 0.2587, 0.8882], ["O", 0.143, 0.6542, 0.7441], ["Ta", 0.8121, 0.0278, 0.2007], ["O", 0.961, 0.6884, 0.2456], ["O", 0.5015, 0.0328, 0.3493], ["O", 0.4756, 0.2911, 0.6815], ["O", 0.8407, 0.3484, 0.187], ["Ho", 0.297, 0.3806, 0.7007], ["Ho", 0.8588, 0.0468, 0.4859], ["Ta", 0.9034, 0.4097, 0.04], ["Ho", 0.322, 0.9728, 0.7782], ["O", 0.0476, 0.4693, 0.1233], ["Ho", 0.2684, 0.4212, 0.0714], ["O", 0.824, 0.4103, 0.728], ["O", 0.4043, 0.9348, 0.0986], ["O", 0.9707, 0.0274, 0.1438], ["O", 0.657, 0.7576, 0.4058], ["Ho", 0.3858, 0.1115, 0.2242], ["O", 0.2418, 0.8272, 0.9157], ["Ho", 0.6537, 0.0207, 0.7217], ["O", 0.6661, 0.6787, 0.8964]]}, "run_times": ["r²SCAN and HSE06 on the channel's crystal in our DFT code (4 atoms): 11 s on 16 vCPUs (Intel Xeon).", "melt, quench and vibrations of the glass with PET-MAD, 6 runs (95 atoms): 1,827 to 1,907 s each on 4 vCPUs (AMD EPYC).", "r²SCAN relaxation of the glass in our DFT code, 6 runs (95 atoms): 103 to 598 s each on 16 vCPUs (AMD EPYC).", "levels of the glass in our DFT code, once with HSE06 and twice with dielectric-dependent PBE0, 6 runs (95 atoms): 207 to 459 s each on 16 vCPUs (AMD EPYC, Intel Xeon).", "melt and quench of the insulator on the channel with PET-MAD, 10 runs (278 atoms): 1,091 to 1,837 s each on 16 vCPUs (AMD EPYC, Intel Xeon).", "r²SCAN relaxation of the stack in our DFT code, 10 runs (368 atoms): 366 to 1,556 s each on 16 vCPUs (AMD EPYC, Intel Xeon)."]}